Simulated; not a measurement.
{"formula": "Fe2Ni9Rh", "space_group": "P4/mmm", "property": "electric field gradients and quadrupole couplings", "method": {"name": "r²SCAN", "program": "our DFT code", "known_error": "In our tests on 74 crystals, none a known magnet or with a U, 83 quadrupole couplings lay typically 10% from the measured ones, but small ones can be far off, and in four salts with nearly degenerate d orbitals Fe's Mössbauer splittings were mostly 1.6 to 3 times too large."}, "notes": ["The gradients are for atoms at rest. Vzz is the tensor's principal value of largest size. A coupling is the size of eQVzz/h, for the isotope's tabulated quadrupole moment Q (Stone, IAEA, INDC(NDS)-0833, 2021). A site's number counts its element's sites in the structure's order.", "The gradient at Ni1, Ni2, Ni3 and Ni4 is less sure than the known error says. In our repeats of gradients over 0.3 × 10²¹ V/m² that passed our other checks, our DFT code's and VASP's sizes differed by over a quarter at 17 of 48 sites of Ni and 12 of 44 of Ir, against 4% of all others.", "The gradients are those of the magnetic state, whose order, uneven filling of the orbitals or slight distortion can give a site a gradient or an asymmetry that the structure's symmetry forbids. Where it makes a site's atoms differ, the largest is given. An NQR line leaves out the hyperfine field of that order, which would split it.", "The remaining notes are on the crystal's structure and ground state.", "r²SCAN puts the magnetic metals Cr, Fe and Co too low in energy beside many of their compounds, so one that has been made can seem unstable, most of all where that element is among its competing phases.", "r²SCAN can give a metal moments that are too large, or that the real one lacks, and can choose the wrong order."], "caution": "Some of these results are doubtful; see the notes after them.", "values": {"sites": {"Fe": {"Vzz_1e21_V_per_m2": -0.89, "asymmetry": 0.0}, "Ni1": {"Vzz_1e21_V_per_m2": 2.97, "asymmetry": 0.0, "Vzz_axis": "along c", "isotope": "61Ni", "quadrupole_coupling_size_MHz": 11.6, "highest_NQR_line_MHz": 5.81}, "Ni2": {"Vzz_1e21_V_per_m2": 1.27, "asymmetry": 0.25, "Vzz_axis": "at right angles to c", "isotope": "61Ni", "quadrupole_coupling_size_MHz": 4.96, "highest_NQR_line_MHz": 2.5}, "Ni3": {"Vzz_1e21_V_per_m2": 1.02, "asymmetry": 0.0, "Vzz_axis": "along c", "isotope": "61Ni", "quadrupole_coupling_size_MHz": 4.0, "highest_NQR_line_MHz": 2.0}, "Ni4": {"Vzz_1e21_V_per_m2": 1.69, "asymmetry": 0.13, "Vzz_axis": "at right angles to c", "isotope": "61Ni", "quadrupole_coupling_size_MHz": 6.63, "highest_NQR_line_MHz": 3.32}, "Rh": {"Vzz_1e21_V_per_m2": -1.15, "asymmetry": 0.0}}}, "structure": {"cell": {"a": 3.539, "c": 10.621}, "sites": [["Fe", "2g", 0, 0, 0.3359], ["Ni", "1c", 0.5, 0.5, 0], ["Ni", "2e", 0, 0.5, 0.5], ["Ni", "2h", 0.5, 0.5, 0.3357], ["Ni", "4i", 0, 0.5, 0.1722], ["Rh", "1a", 0, 0, 0]], "relaxed_in": "r²SCAN", "starting_structure": "a calculated one from the Alexandria database"}, "ground_state": {"method": "r²SCAN", "program": "our DFT code", "energy_above_hull_meV_per_atom": 18, "magnetic_order": "ferromagnetic"}, "notes_on_the_results": {"notes": ["By Löwdin's projections, Ni1's d orbitals hold 8.75 electrons, and dxy + dx²−y² − (dxz + dyz)/2 − dz² is +0.01, with z along the axis of Vzz; Ni2's d orbitals hold 8.81 electrons, and dxy + dx²−y² − (dxz + dyz)/2 − dz² is +0.05, with z along the axis of Vzz; Ni4's d orbitals hold 8.78 electrons, and dxy + dx²−y² − (dxz + dyz)/2 − dz² is +0.02, with z along the axis of Vzz. These counts move charge from anions to cations, so they compare only between sites with like neighbours, and to about 0.03 electron. A positive imbalance makes Vzz more positive, but uneven p orbitals, which aren't counted, often outweigh it.", "At Fe and Rh, a coarser mesh of k-points may change the gradient by up to a quarter, or by 0.04 × 10²¹ V/m² where it is small.", "The remaining notes are on the crystal's structure and ground state.", "The ground state leaves out spin–orbit coupling, which is strong on Rh, and can change or remove the moments, and with them the order and any gap."]}, "run_times": {"this_property": ["Our DFT code, r²SCAN single point with electric field gradients, 2 runs (12 atoms, spin-polarised): 35 s (1,352 k-points) and 50 s (726 k-points) on 16 vCPUs.", "Our DFT code, r²SCAN single point (12 atoms, 726 k-points, spin-polarised): 64 s on 16 vCPUs (Intel Xeon).", "Together these used 40 vCPU-minutes."]}}